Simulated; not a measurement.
{"formula": "FeZrCl6", "space_group": "C2/c", "property": "refractive index and optical absorption", "method": {"name": "r²SCAN+U+rVV10 by independent particles, moved to HSE06's gap, without excitons, local fields, phonons or spin–orbit coupling", "program": "dft", "known_error": "We have no test on magnets, and in our tests on 54 other crystals with direct gaps over 1.2 eV, it missed the refractive index measured below the gap by 3% on average."}, "notes": ["In a magnet one shift for all transitions is crude, and those within an ion's own shell, which colour many such crystals, are missing. Local fields would lower the index and the absorption most for light polarised perpendicular to its layers. In our tests on four layered semiconductors, that index less the one within the layers was 0.2 to 0.6 too high, so a large birefringence may be half the real one, and a small one many times too small or of the wrong sign.", "The onsets share the error of HSE06's gap. In our tests on 44 magnetic insulators of 3d metals, HSE06 missed the measured gap, mostly an edge of absorption, by 0.7 eV on average, and was usually too wide.", "Coordinates of k are in the reciprocal axes of the conventional cell.", "The remaining notes are on the crystal's structure and ground state.", "The crystal's structure is within 0.1 Å of space group P-31c.", "In our tests on five chlorides and bromides, the gap in r²SCAN with a U was up to 1.5 eV too narrow.", "r²SCAN+U+rVV10 can choose the wrong magnetic order, or give one to a crystal that really has none.", "With a U, an order of the d orbitals can distort a crystal far more than it really does."], "caution": "The crystal's structure or ground state is in some doubt; see the notes after the results.", "values": {"refractive_index_at_long_wavelengths": 1.93, "electronic_permittivity": 3.74, "refractive_index_at_589_nm": 2.0, "refractive_index_at_589_nm_by_polarisation": {"at 13° from c": 1.96, "at 13° from a": 2.01, "along b": 2.02}, "birefringence_at_long_wavelengths": 0.043, "birefringence_at_589_nm": 0.052, "abbe_number": 20, "onset_of_direct_absorption_at_1_per_μm_eV": 3.31, "onset_above_band_gap_eV": 0.04, "onset_of_direct_absorption_at_10_per_μm_eV": 4.14, "direct_absorption_at_589_nm_per_μm": 0, "efficiency_of_an_ideal_solar_cell_0.5_μm_thick_by_direct_absorption_percent": 1.7}, "structure": {"cell": {"a": 6.286, "b": 10.877, "c": 11.71, "beta": 90.19}, "sites": [["Fe", "4e", 0, 0.0005, 0.25], ["Zr", "4e", 0, 0.3366, 0.25], ["Cl", "8f", 0.1466, 0.1677, 0.3698], ["Cl", "8f", 0.1738, 0.49, 0.3731], ["Cl", "8f", 0.175, 0.1577, 0.8698]], "relaxed_in": "r²SCAN+U+rVV10 (U = 2.5 eV on Fe)", "starting_structure": "a measured one from the Crystallography Open Database"}, "ground_state": {"method": "r²SCAN+U+rVV10", "program": "dft", "energy_above_hull_meV_per_atom": 0, "magnetic_order": "antiferromagnetic", "kind_of_order_is_decided_in_this_method": false}, "notes_on_the_results": {"notes": ["Every transition is moved up by 0.54 eV, which makes the least direct gap 3.29 eV, as in HSE06. That is also its band gap, to within 0.02 eV.", "The transition across r²SCAN+U+rVV10's least direct gap, at a point near k = (0.55, 0, 0.13), is weak: its Kane energy 2|p|²/m is 0.03 eV, as a mean over polarisations. The first transition at that point whose mean Kane energy is 1 eV or more lies 2.08 eV higher.", "Some polarisation reaches 1 per μm at 3.29 eV, and at 3.51 eV all of them do, a spread of 0.23 eV. The first polarisation lies along b and the last at 35° from c, 90° apart.", "Up to 10 eV, the mean ε₂, smoothed, has 5 peaks, of which the lowest in energy and the most prominent are 0.31 at 3.5 eV, 4.6 at 5.0 eV, 4.8 at 7.5 eV and 4.1 at 8.0 eV.", "The remaining notes are on the crystal's structure and ground state.", "The crystal's relaxation began in space group P-31c with 16 atoms in the primitive cell, and didn't keep that symmetry.", "The magnetic order is undecided, since the lowest states are too close to rank with confidence.", "The gap depends on the order: in r²SCAN+U+rVV10 and on the same k-points, another state, with a net moment of 4.0 μB per formula unit, has a gap that is 0.06 eV narrower."]}, "run_times": {"this_property": ["HSE06 single point with band energies (16 atoms, 24 k-points, bands at 5 k-points, spin-polarised): 2.0 min on 16 vCPUs (AMD EPYC).", "r²SCAN+U+rVV10 single point with independent-particle optics, 2 runs (16 atoms, 108 k-points, spin-polarised): 1.7 min (1 k-point for the optics, 53 empty bands) and 18 min (93 empty bands) on 16 vCPUs (AMD EPYC).", "Together these used 5.8 vCPU-hours."]}}